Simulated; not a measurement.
{"material": "amorphous SiO₂/largely crystalline HfO₂ with an oxide layer of 50% Ga and 50% Sc, at 3.6×10¹⁴ cations/cm²", "family": "thinner and thicker dipole layers between amorphous silica and largely crystalline hafnia", "design": {"dopant": "Sc", "codopant": "Ga", "share": 50, "cations": 4}, "added_cations_1e14_per_cm2": {"Ga": 1.81, "Sc": 1.81}, "method": "Learned potentials made this structure. NEP89 quenched the two films, and PET-MAD relaxed them, and then, with every mass set to 25 u, melted the middle of the stack at 5000 K, held it at 3200 K for 4.5 ps, cooled it to 1400 K in 9 ps and then to 100 K, and relaxed it. r²SCAN at 500 eV (PAW, Γ point, dipole correction) then relaxed it for up to 12 steps, towards 0.12 eV/Å. Atoms tagged 0 stayed where the potentials put them, and those tagged 2 moved as one body. The undoped stacks' and crystalline oxides' values were calculated beforehand in the DFT code, with the same PAW files. A threshold shift is the vacuum step of a blank, which is the same stack with a layer of HfO₂, less this stack's. The blank's layer has as many cations as this one. What HSE06 adds to the blank is taken from a blank with eight. No cell was tested for whether bonds still join the silica to the hafnia.", "check_against_measurements": "At this dose the method failed its check. With La, Al and Y, mean shifts from the blank were 0.165 V off, where predicting no shift gives 0.166, though the three came out in the measured order. From the stack with no layer, which wasn't the check's zero, they were 0.05 V off. The measured values were interpolated or scaled from other doses, and the other elements and quantities are unchecked at this one. No measured shift was compared for Ga. Measured with Sc alone, in other stacks: −0.05 V for a whole film of its oxide, with fixed charge taken out (Adachi et al., ECS Transactions 11(4), 157, 2007).", "limits": "There is no silicon channel, gate metal or fixed charge, and the layer was put at the interface by hand. The potentials have no explicit long-range electrostatics. PET-MAD's energies favour large dipoles more than r²SCAN's do, so it probably exaggerates differences between layers. The slab's free faces can set its gap. The melt's height is fixed by an assumed volume for each oxide, which the added thickness mostly repeats.", "note": "This is one small glass. Its step scatters from glass to glass by 0.6 to 1.2 V, depending on the layer, so only the mean of many is a prediction. A state's shares are as the DFT code divides it among the atoms, and another division would give other shares.", "zero_of_the_shifts": "The blank only adds HfO₂ to HfO₂, which should shift nothing, yet its vacuum step lies 0.21 ± 0.05 V from that of the stack with no layer, for an unknown cause. So the zero of these shifts is unsure by about that much, and those from the blank were mostly more negative than the measured ones. This layer's mean shift is negative from the blank and positive from the stack with no layer, so the calculation doesn't show which way it moves a threshold.", "threshold_shift_of_all_cells_V": {"mean": -0.055, "standard_error": 0.077, "cells": 127, "mean_from_the_stack_with_no_layer": 0.153}, "r2SCAN": {"vacuum_step_hafnia_less_silica_eV": -1.23, "slab_gap_eV": 4.411, "highest_filled_state_shares": {"Si": 0.02, "O": 0.95, "Hf": 0.01, "Ga": 0.01, "Sc": 0.01}, "lowest_empty_state_shares": {"Si": 0.0, "O": 0.41, "Hf": 0.58, "Ga": 0.0, "Sc": 0.01}, "threshold_shift_V": 0.048, "largest_force_left_eV_per_angstrom": 0.108, "dopants": {"Ga": {"effective_coordination_number": 3.85, "oxygen_bond_angstrom": 1.828, "share_of_its_oxygens_on_Si": 0.5, "share_of_its_oxygens_on_Hf": 0.5}, "Sc": {"effective_coordination_number": 4.44, "oxygen_bond_angstrom": 2.032, "share_of_its_oxygens_on_Si": 0.4, "share_of_its_oxygens_on_Hf": 0.6}}, "Si_O_Si_bridges": 42, "oxygens_on_one_Si": 12, "O_O_bonds": 0}, "structure_from_the_learned_potentials": {"cell_angstrom": [10.5, 10.5, 28.0], "elements": "Si Si O O O Si O Si Si O O Si O O Si O O O O O O Si O O Si Si Si Si O O O Si O O O O Si O Si O O O O O Si O O O Si O O Si O Si O O Si O O O Si O Si O O O O O Si O Si O O O O Hf O Hf O Hf O O Hf O Hf Hf O O Hf O O O Hf O Hf O Hf O O O Hf O Hf O Hf Hf O Hf O O O O O O O O O O O O Hf O O O O Hf Hf O O Hf O O O Hf Hf Hf O Hf O O Hf O O O O O O O Ga Sc Sc O Ga O", "tags": "0110110001000111101101101011110110011101111111001001001110100000110001002121111122221222211212122111112211122121112121212212121212222122211122111111111111", "positions_angstrom": [[5.265, 9.789, 6.478], [7.611, 5.758, 9.55], [3.058, 6.553, 13.047], [4.364, 3.748, 6.883], [8.756, 5.374, 10.644], [9.272, 3.692, 14.316], [2.082, 4.79, 7.534], [4.171, 7.804, 8.491], [0.012, 1.104, 7.205], [4.828, 0.19, 11.456], [4.382, 6.175, 8.211], [0.307, 8.926, 6.213], [2.952, 1.602, 7.688], [9.663, 1.441, 11.927], [0.098, 8.043, 11.03], [0.977, 0.424, 13.444], [7.82, 7.361, 12.757], [5.263, 8.869, 7.856], [2.536, 2.028, 15.452], [9.022, 9.678, 13.078], [6.665, 4.502, 9.004], [4.299, 9.13, 11.412], [1.775, 2.937, 9.407], [0.81, 10.486, 6.317], [8.163, 8.522, 13.856], [8.231, 9.89, 6.45], [2.166, 7.87, 13.169], [6.432, 7.036, 11.972], [2.169, 8.441, 14.707], [0.392, 9.667, 11.169], [0.596, 0.721, 8.703], [8.125, 2.176, 12.105], [6.759, 9.112, 14.435], [3.448, 6.298, 5.842], [4.139, 8.991, 5.552], [0.636, 7.683, 12.591], [4.032, 1.608, 11.365], [7.526, 2.534, 10.618], [2.056, 1.378, 9.021], [4.129, 2.071, 17.833], [9.256, 8.23, 10.073], [9.057, 8.093, 15.097], [6.624, 6.737, 10.388], [5.025, 2.911, 11.133], [10.372, 5.192, 10.455], [3.952, 4.521, 14.227], [1.498, 8.148, 5.422], [10.365, 4.466, 9.01], [10.266, 10.464, 12.45], [6.758, 9.815, 5.792], [2.825, 8.132, 7.633], [6.184, 3.161, 9.933], [8.307, 6.558, 8.303], [2.994, 7.885, 6.025], [3.983, 8.34, 10.007], [2.86, 0.982, 10.349], [4.418, 5.954, 13.75], [8.932, 0.849, 6.842], [0.637, 6.657, 10.328], [9.318, 9.075, 5.524], [3.603, 5.219, 7.103], [0.397, 2.699, 7.094], [4.455, 2.186, 7.49], [5.073, 0.924, 6.652], [5.604, 5.811, 12.622], [0.571, 4.289, 11.554], [5.297, 2.321, 8.888], [10.45, 8.149, 7.632], [1.056, 3.74, 8.203], [5.527, 8.364, 12.082], [9.045, 8.014, 8.461], [8.076, 9.159, 7.883], [2.028, 5.576, 22.518], [0.893, 6.589, 16.46], [9.023, 5.576, 22.514], [5.457, 8.362, 16.219], [3.933, 7.326, 17.286], [3.654, 5.713, 18.465], [9.178, 6.561, 17.667], [7.357, 0.267, 18.341], [9.016, 2.767, 22.574], [2.022, 0.326, 22.524], [0.274, 1.618, 22.152], [0.278, 0.364, 20.568], [6.208, 0.642, 14.629], [9.03, 9.455, 21.054], [9.028, 0.327, 22.526], [0.274, 3.09, 20.766], [3.775, 6.866, 22.15], [6.524, 10.334, 16.544], [5.5, 4.799, 18.875], [5.525, 8.016, 22.577], [7.373, 5.872, 18.391], [5.521, 0.325, 22.51], [2.083, 8.139, 17.068], [7.283, 0.359, 20.568], [2.026, 4.203, 21.047], [9.127, 5.16, 14.914], [2.088, 4.336, 18.935], [3.64, 9.712, 16.652], [8.748, 3.138, 17.25], [9.31, 1.3, 17.801], [9.021, 4.201, 21.048], [7.261, 5.612, 20.568], [0.326, 5.547, 18.353], [3.698, 0.28, 18.44], [5.488, 2.443, 15.262], [5.518, 4.206, 21.051], [2.028, 2.768, 22.575], [6.563, 7.449, 17.52], [2.025, 8.018, 22.576], [0.996, 9.913, 16.543], [2.055, 9.445, 18.873], [7.234, 4.556, 16.938], [7.28, 8.336, 20.765], [9.003, 9.582, 18.924], [5.52, 5.574, 22.529], [1.756, 1.454, 18.378], [3.763, 0.357, 20.563], [6.991, 2.198, 17.998], [5.526, 9.447, 21.047], [5.518, 2.766, 22.575], [3.678, 4.435, 16.928], [3.776, 8.332, 20.757], [5.506, 9.929, 18.929], [3.77, 1.616, 22.144], [2.39, 0.005, 14.927], [3.772, 3.08, 20.749], [9.005, 4.42, 18.967], [7.274, 6.865, 22.152], [0.278, 8.336, 20.755], [0.28, 5.613, 20.563], [7.268, 3.086, 20.756], [0.261, 0.07, 18.346], [0.278, 6.87, 22.146], [2.027, 9.454, 21.049], [3.78, 5.609, 20.566], [2.222, 3.025, 17.247], [4.317, 0.182, 14.319], [1.887, 6.852, 18.689], [7.271, 1.62, 22.146], [9.03, 8.016, 22.578], [4.979, 6.994, 14.869], [8.473, 3.54, 12.889], [7.138, 1.257, 12.971], [0.323, 3.267, 14.114], [2.935, 9.033, 12.292], [8.597, 2.614, 15.346], [3.904, 2.762, 14.352], [5.532, 3.39, 17.129], [1.039, 2.687, 12.498], [3.17, 2.15, 12.67], [9.669, 6.603, 15.806], [0.294, 3.839, 17.146]]}, "structure_after_r2SCAN": {"cell_angstrom": [10.5, 10.5, 28.0], "elements": "Si Si O O O Si O Si Si O O Si O O Si O O O O O O Si O O Si Si Si Si O O O Si O O O O Si O Si O O O O O Si O O O Si O O Si O Si O O Si O O O Si O Si O O O O O Si O Si O O O O Hf O Hf O Hf O O Hf O Hf Hf O O Hf O O O Hf O Hf O Hf O O O Hf O Hf O Hf Hf O Hf O O O O O O O O O O O O Hf O O O O Hf Hf O O Hf O O O Hf Hf Hf O Hf O O Hf O O O O O O O Ga Sc Sc O Ga O", "tags": "0110110001000111101101101011110110011101111111001001001110100000110001002121111122221222211212122111112211122121112121212212121212222122211122111111111111", "positions_angstrom": [[5.265, 9.789, 6.478], [7.606, 5.76, 9.544], [2.999, 6.501, 12.96], [4.364, 3.748, 6.883], [8.745, 5.371, 10.637], [9.182, 3.653, 14.271], [2.082, 4.79, 7.534], [4.171, 7.804, 8.491], [0.012, 1.104, 7.205], [4.796, 0.165, 11.476], [4.382, 6.175, 8.211], [0.307, 8.926, 6.213], [2.952, 1.602, 7.688], [9.611, 1.401, 11.885], [0.076, 8.027, 11.008], [0.909, 0.395, 13.408], [7.76, 7.301, 12.74], [5.263, 8.869, 7.856], [2.453, 1.954, 15.396], [8.97, 9.618, 12.994], [6.665, 4.502, 9.004], [4.254, 9.11, 11.414], [1.782, 2.936, 9.403], [0.81, 10.486, 6.317], [8.111, 8.483, 13.806], [8.231, 9.89, 6.45], [2.111, 7.817, 13.131], [6.378, 6.996, 11.946], [2.099, 8.356, 14.672], [0.39, 9.646, 11.135], [0.596, 0.721, 8.703], [8.079, 2.126, 12.067], [6.708, 9.077, 14.375], [3.448, 6.298, 5.842], [4.139, 8.991, 5.552], [0.577, 7.652, 12.565], [4.017, 1.591, 11.357], [7.508, 2.489, 10.574], [2.056, 1.378, 9.021], [3.996, 1.976, 17.811], [9.228, 8.22, 10.075], [9.003, 8.074, 15.055], [6.605, 6.739, 10.36], [5.014, 2.892, 11.129], [10.359, 5.189, 10.453], [3.882, 4.48, 14.18], [1.498, 8.148, 5.422], [10.365, 4.466, 9.01], [10.218, 10.427, 12.402], [6.758, 9.815, 5.792], [2.825, 8.132, 7.633], [6.174, 3.161, 9.929], [8.307, 6.558, 8.303], [2.994, 7.885, 6.025], [3.949, 8.347, 9.994], [2.862, 0.962, 10.333], [4.352, 5.905, 13.682], [8.932, 0.849, 6.842], [0.624, 6.654, 10.296], [9.318, 9.075, 5.524], [3.603, 5.219, 7.103], [0.397, 2.699, 7.094], [4.455, 2.186, 7.49], [5.073, 0.924, 6.652], [5.546, 5.755, 12.564], [0.551, 4.279, 11.548], [5.297, 2.321, 8.888], [10.45, 8.149, 7.632], [1.056, 3.74, 8.203], [5.468, 8.316, 12.072], [9.045, 8.014, 8.461], [8.076, 9.159, 7.883], [1.888, 5.467, 22.449], [0.765, 6.493, 16.407], [8.883, 5.467, 22.446], [5.34, 8.294, 16.179], [3.818, 7.232, 17.219], [3.529, 5.611, 18.393], [9.044, 6.462, 17.607], [7.232, 0.156, 18.278], [8.877, 2.658, 22.505], [1.882, 0.217, 22.455], [0.134, 1.509, 22.083], [0.138, 0.255, 20.5], [6.128, 0.572, 14.568], [8.89, 9.346, 20.986], [8.888, 0.218, 22.457], [0.134, 2.982, 20.697], [3.636, 6.757, 22.082], [6.389, 10.258, 16.486], [5.368, 4.696, 18.806], [5.385, 7.907, 22.509], [7.243, 5.76, 18.321], [5.381, 0.217, 22.442], [1.967, 8.038, 17.009], [7.143, 0.25, 20.499], [1.886, 4.095, 20.978], [8.994, 5.119, 14.856], [1.963, 4.238, 18.865], [3.525, 9.629, 16.602], [8.63, 3.027, 17.195], [9.177, 1.172, 17.696], [8.881, 4.092, 20.98], [7.121, 5.503, 20.5], [0.199, 5.446, 18.283], [3.56, 0.18, 18.387], [5.39, 2.367, 15.226], [5.378, 4.097, 20.982], [1.888, 2.659, 22.506], [6.446, 7.342, 17.444], [1.886, 7.909, 22.508], [0.896, 9.828, 16.479], [1.921, 9.337, 18.812], [7.111, 4.446, 16.877], [7.14, 8.228, 20.697], [8.875, 9.474, 18.86], [5.381, 5.465, 22.46], [1.621, 1.349, 18.31], [3.623, 0.248, 20.494], [6.88, 2.089, 17.964], [5.386, 9.338, 20.978], [5.378, 2.657, 22.506], [3.55, 4.331, 16.864], [3.636, 8.224, 20.689], [5.37, 9.813, 18.858], [3.63, 1.508, 22.076], [2.315, -0.069, 14.888], [3.632, 2.971, 20.681], [8.876, 4.32, 18.895], [7.135, 6.756, 22.084], [0.138, 8.228, 20.687], [0.14, 5.504, 20.495], [7.128, 2.977, 20.687], [0.13, -0.034, 18.268], [0.138, 6.761, 22.078], [1.887, 9.345, 20.98], [3.64, 5.5, 20.498], [2.095, 2.923, 17.192], [4.238, 0.1, 14.283], [1.767, 6.745, 18.624], [7.131, 1.511, 22.078], [8.89, 7.907, 22.509], [4.89, 6.959, 14.794], [8.411, 3.5, 12.834], [7.086, 1.215, 12.931], [0.239, 3.238, 14.087], [2.877, 8.998, 12.274], [8.512, 2.55, 15.279], [3.821, 2.727, 14.323], [5.414, 3.274, 17.104], [0.983, 2.656, 12.481], [3.122, 2.122, 12.64], [9.542, 6.549, 15.755], [0.172, 3.733, 17.09]]}, "run_times": ["melt and quench of 2 cells with the learned potential PET-MAD, 64 runs (154 atoms): 1,962 to 5,348 s each on 4 vCPUs (AMD EPYC, Intel Xeon).", "r²SCAN relaxation, 128 runs (154 atoms): 89 to 797 s each on 16 vCPUs (AMD EPYC, Intel Xeon).", "HSE06 single point, 4 runs (154 atoms): 390 to 873 s each on 16 vCPUs (AMD EPYC, Intel Xeon)."]}